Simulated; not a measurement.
{"formula": "C8H8HoNO9", "space_group": "P-1", "property": "orbital make-up of the electronic states", "method": {"name": "r²SCAN+rVV10, with Löwdin's projections of the states", "program": "our DFT code", "known_error": "In our tests on 61 crystals, our DFT code and VASP agreed within 0.05 eV on a centre and 1 point on a share nine times in ten, but another choice of orbitals often changes a share by 10 to 60% of itself, and typically moves a centre by 0.1 eV, or by 0.3 for an early metal's d and 0.7 for a metal's p."}, "notes": ["Our DFT code projects the states on free atoms' orbitals, made orthogonal by Löwdin's method, and our own script averages over energy, so counts and shares are approximate.", "A shell's centre is the mean energy of the middle 80% of its filled states, over all its element's atoms, and its marks are the means around their 10% and 90% points. Its count includes its share of the bonds, so a formally empty shell has one too.", "Energies are from the valence-band top, and states are counted down to −12 eV. A shell may have gaps between its marks, so its centre is a mean and needn't be a level. Weight in a distant band can pull a mark far out, and the centre too.", "The shares of the highest filled and the lowest empty state are means over any states that are degenerate with them. Those within 0.3 eV can differ, since a flatter band nearby can outweigh that state.", "The rest of the states lies in shells that aren't named, such as most elements' outer s, or in no orbital, as between the atoms. Most metals' empty p shells aren't projected on, so their neighbours' counts and shares take in part of that weight.", "The d shell of Ho is wide enough to take in part of the neighbours' states, so its weight in the filled states can be too high.", "The remaining notes are on the crystal's structure and ground state.", "Ho is calculated as trivalent, with its 4f electrons held in the core, so their moment and levels are left out. Its PAW file is pslibrary's, regenerated with an added f projector that was set by agreement with VASP.", "The gap in r²SCAN+rVV10 is usually too narrow, but the 4f levels that are left out, above all Pr's and Tb's, can really lie inside a wide gap, and make the real one narrower still."], "caution": "Some of these results are doubtful; see the notes after them.", "structure": {"cell": {"a": 6.374, "b": 9.469, "c": 9.578, "alpha": 72.25, "beta": 78.18, "gamma": 80.57}, "sites": [["N", "2i", 0.2313, 0.0534, 0.4549], ["H", "2i", 0.0328, 0.2474, 0.8668], ["H", "2i", 0.0148, 0.4051, 0.339], ["H", "2i", 0.0567, 0.3543, 0.7104], ["H", "2i", 0.0991, 0.3352, 0.0986], ["H", "2i", 0.1144, 0.2109, 0.5671], ["H", "2i", 0.266, 0.981, 0.5546], ["H", "2i", 0.2761, 1.0083, 0.8023], ["H", "2i", 0.2968, 0.8416, 0.8184], ["Ho", "2i", 0.4113, 0.711, 0.2005], ["C", "2i", 0.0887, 0.2958, 0.3334], ["C", "2i", 0.1361, 0.2554, 0.2013], ["C", "2i", 0.1416, 0.1911, 0.4592], ["C", "2i", 0.226, 0.1133, 0.1969], ["C", "2i", 0.2725, 0.0041, 0.3303], ["C", "2i", 0.2679, 0.0741, 0.0554], ["C", "2i", 0.382, 0.4825, 0.5178], ["C", "2i", 0.446, 0.56, 0.9394], ["O", "2i", 0.0528, 0.6947, 0.2095], ["O", "2i", 0.2624, 0.5528, 0.4257], ["O", "2i", 0.2633, 0.939, 0.7491], ["O", "2i", 0.2879, 0.9407, 0.0546], ["O", "2i", 0.28, 0.181, 0.9343], ["O", "2i", 0.329, 0.3851, 0.638], ["O", "2i", 0.3487, 0.8699, 0.3444], ["O", "2i", 0.3793, 0.6829, 0.9665], ["O", "2i", 0.4341, 0.5253, 0.8256]], "relaxed_in": "r²SCAN+rVV10", "starting_structure": "a measured one from the Crystallography Open Database"}, "values": {"filled_shells": {"N 2p": {"electrons_per_atom": 3.7, "centre_eV": -6.45, "lower_mark_eV": -11.4, "upper_mark_eV": -1.7}, "H 1s": {"electrons_per_atom": 0.5, "centre_eV": -6.55, "lower_mark_eV": -9.8, "upper_mark_eV": -3.9}, "Ho 5d": {"electrons_per_atom": 1.2, "centre_eV": -4.54, "lower_mark_eV": -7.8, "upper_mark_eV": -1.5}, "C 2p": {"electrons_per_atom": 2.4, "centre_eV": -5.62, "lower_mark_eV": -10.4, "upper_mark_eV": -1.4}, "O 2p": {"electrons_per_atom": 4.8, "centre_eV": -3.64, "lower_mark_eV": -7.5, "upper_mark_eV": -1.0}}, "shares_within_0.3_eV_of_the_valence_band_top_percent": {"C 2p": 58, "O 2p": 34, "N 2p": 6, "Ho 5d": 1, "the rest": 1}, "shares_within_0.3_eV_of_the_conduction_band_bottom_percent": {"C 2p": 71, "O 2p": 15, "N 2p": 9, "Ho 5d": 1, "the rest": 4}, "shares_of_the_highest_filled_state_percent": {"C 2p": 56, "O 2p": 35, "N 2p": 7, "Ho 5d": 1, "the rest": 1}, "shares_of_the_lowest_empty_state_percent": {"C 2p": 69, "O 2p": 17, "N 2p": 8, "H 1s": 1, "Ho 5d": 1, "the rest": 4}}, "ground_state": {"method": "r²SCAN+rVV10", "program": "our DFT code", "energy_above_hull_meV_per_atom": 112, "magnetic_order_without_4f_moments": "none"}, "notes_on_the_results": {"notes": ["What a shell has below the lowest energy that is counted, as in the 2s bands of N, O and F, is left out, so its count can be short. That limit may run through a band here, so the marks and centres of N 2p and C 2p may depend on it."]}, "run_times": {"this_property": ["Our DFT code, r²SCAN+rVV10 single point with density of states (54 atoms, 36 k-points, 441-point k-mesh for the density of states): 3.0 min on 16 vCPUs (AMD EPYC)."]}}